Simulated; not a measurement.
{"formula": "In", "space_group": "I4/mmm", "property": "sound speeds, the Debye temperature, and rough estimates of the thermal conductivity", "method": {"name": "Christoffel's equation for sound, starting from the crystal as relaxed in optB88-vdW", "program": "VASP 6.6.1", "run_in": "optB88-vdW", "by_quantity": ["Debye temperature, longitudinal speed of sound, transverse speed of sound: optB88-vdW, from the elastic constants"], "in_general": "The elastic constants, from strained cells in the ground state's own method, give the speeds and the Debye temperature. Cahill's model gives the conductivity of a glass, and Slack's formula a rough one for the crystal, with no scattering calculated and the anharmonicity guessed from Poisson's ratio. In our test on 51 measured crystals, with r²SCAN's elastic constants, Slack's was typically off by a factor of 2.6, either way. The ground state's own program gives the stresses. Our own scripts fit the elastic constants to them, and apply the published formulas."}, "structure": {"cell": {"a": 3.313, "c": 5.024}, "sites": [["In", "2a", 0, 0, 0]], "relaxed_in": "optB88-vdW", "starting_structure": "a measured one from the Crystallography Open Database"}, "values": {"longitudinal_sound_speed_of_a_polycrystal_in_km/s": 2.45, "shear_sound_speed_of_a_polycrystal_in_km/s": 0.81, "Debye_mean_of_the_sound_speeds_in_km/s": 0.91, "highest_sound_speed_in_any_direction_in_km/s": 2.61, "lowest_sound_speed_in_any_direction_in_km/s": 0.58, "acoustic_impedance_of_a_polycrystal_in_MRayl": 16.9, "Debye_temperature_from_the_elastic_constants_in_K": 89, "least_lattice_thermal_conductivity_at_300_K_by_Cahill's_model_in_W/(m_K)": 0.24, "lattice_thermal_conductivity_at_300_K_by_Slack's_formula_in_W/(m_K)": null}, "notes_on_the_results": {"notes": ["Sound, from the elastic constants by VASP's optB88-vdW: in a polycrystal 2.45 km/s lengthwise and 0.81 in shear, from a bulk modulus of 35.3 GPa, a shear modulus of 4.5 GPa and a density of 6.92 g/cm³. Its acoustic impedance is 16.9 MRayl.", "The three waves' speeds in km/s are 2.61, 0.84 and 0.73 along a; 2.34, 0.84 and 0.84 along c. Over all directions they range from 0.58 to 2.61.", "Debye temperature: 89 K, from a mean speed of 0.91 km/s, which is over the single crystal's directions and weights the slowest waves most.", "Cahill's model gives 0.24 W/(m K) at 300 K for the conductivity that its lattice would have as a glass, which is roughly the least that it could have.", "In optB88-vdW it is a metal, whose electrons carry and scatter heat, so Slack's estimate is left out."]}, "run_times": {"this_calculation": ["The learned potential PET-OMat, finite-difference Hessian to precondition DFT's relaxation, 4 runs (1 atom): 1 s each on 4 vCPUs (AMD EPYC), summing to 4 s.", "VASP, optB88-vdW relaxation in a fixed cell for the elastic constants, 4 runs (1 atom, 25×25×25 k-mesh, 1 step): 71 s to 2.8 min each on 16 vCPUs, summing to 7.8 min.", "Together these used 2.1 vCPU-hours."]}}